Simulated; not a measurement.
{"formula": "CaSc2S4", "space_group": "Cmcm", "property": "refractive index and optical absorption", "method": {"name": "r²SCAN by independent particles, moved to HSE06's gap, without excitons, local fields, phonons or spin–orbit coupling", "program": "dft", "known_error": "In our tests on 54 crystals with direct gaps over 1.2 eV, it missed the refractive index measured below the gap by 3% on average, while Abbe numbers were about a quarter too high, and absorption near the edge was often only half the measured."}, "notes": ["The onsets share the error of HSE06's gap. In our tests on 150 semiconductors to which it gave 1 to 4 eV, HSE06 missed the measured gap by 0.3 eV on average, and was up to about 1 eV too narrow in ionic ones.", "Coordinates of k are in the reciprocal axes of the conventional cell.", "The remaining notes are on the crystal's structure and ground state.", "The gap in r²SCAN is typically 20 to 30% too narrow, by our tests."], "structure": {"cell": {"a": 3.73, "b": 12.241, "c": 12.747}, "sites": [["Ca", "4c", 0, 0.1123, 0.25], ["Sc", "8f", 0, 0.3657, 0.069], ["S", "4a", 0, 0, 0], ["S", "4c", 0, 0.4468, 0.25], ["S", "8f", 0, 0.2704, 0.6138]], "relaxed_in": "r²SCAN", "starting_structure": "a calculated one from the Alexandria database"}, "values": {"refractive_index_at_long_wavelengths": 2.55, "electronic_permittivity": 6.5, "refractive_index_at_589_nm": 2.77, "refractive_index_at_589_nm_by_polarisation": {"along a": 2.8, "along b": 2.76, "along c": 2.74}, "birefringence_at_long_wavelengths": 0.028, "birefringence_at_589_nm": 0.055, "abbe_number": null, "onset_of_direct_absorption_at_1_per_μm_eV": 2.47, "onset_above_band_gap_eV": 0.71, "onset_of_direct_absorption_at_10_per_μm_eV": 3.33, "direct_absorption_at_589_nm_per_μm": 0, "efficiency_of_an_ideal_solar_cell_0.5_μm_thick_by_direct_absorption_percent": 9.1}, "ground_state": {"method": "r²SCAN", "program": "dft", "energy_above_hull_meV_per_atom": 10, "magnetic_order": "none"}, "notes_on_the_results": {"notes": ["Every transition is moved up by 0.64 eV, which makes the least direct gap 2.25 eV, as in HSE06. The band gap in HSE06 is 1.76 eV, and without phonons nothing is absorbed between the two.", "The transition across r²SCAN's least direct gap, at a point near k = (0, 0.66, 0), is forbidden or nearly so: its Kane energy 2|p|²/m is under 0.01 eV. The first transition at that point whose mean Kane energy is 1 eV or more lies 1.07 eV higher.", "Some polarisation reaches 1 per μm at 2.43 eV, and at 2.80 eV all of them do, a spread of 0.36 eV. By axis, it is first reached at 2.46 eV along a, 2.43 eV along b and 2.80 eV along c.", "Up to 9 eV, the mean ε₂, smoothed by 0.1 eV, has a peak of 10 at 4.2 eV.", "The mean index rises by 0.2374 from 656 to 486 nm, for an Abbe number of 7.4, which doesn't count, since the crystal absorbs at or near those wavelengths.", "Sunlight (AM1.5G) offers 20.8 mA/cm² above the band gap of 1.76 eV, of which a film 500 nm thick on a mirror, with no reflection at its front, absorbs 6.9 by direct transitions. With only the radiative loss of a perfect absorber with that gap, a film's efficiency would be 9.1%. With so indirect a gap a real film also absorbs with a phonon's help, as silicon does, and could be far more efficient.", "The remaining notes are on the crystal's structure and ground state.", "The crystal lies 10 meV per atom above another structure of this formula, a measured one (COD 2106988) in space group Pnma."]}, "run_times": {"this_property": ["HSE06 single point with band energies (14 atoms, 96 k-points, bands at 1 k-point): 27 s on 16 vCPUs (AMD EPYC).", "r²SCAN single point with independent-particle optics (14 atoms, 80 k-points, 40-point k-mesh for the optics, 142 bands, k·p interpolation between the k-points): 91 s on 4 vCPUs (AMD EPYC).", "r²SCAN single point with independent-particle optics (14 atoms, 80 k-points, 1 k-point for the optics, 54 empty bands): 20 s on 4 vCPUs (AMD EPYC).", "Together these used 15 vCPU-minutes."]}}